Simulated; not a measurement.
{"formula": "Fe2TiV3(PO4)6", "space_group": "P1", "property": "refractive index and optical absorption", "method": {"name": "r²SCAN+U by independent particles, moved to HSE06's gap, without excitons, local fields, phonons or spin–orbit coupling", "program": "dft", "known_error": "We have no test on magnets, and in our tests on 54 other crystals with direct gaps over 1.2 eV, it missed the refractive index measured below the gap by 3% on average."}, "notes": ["HSE06 can hold up moments and open a false gap in a compound that is really a metal, as many with one d electron or a mixed valence are.", "The onsets share the error of HSE06's gap. In our tests on 44 magnetic insulators of 3d metals, HSE06 missed the measured gap, mostly an edge of absorption, by 0.7 eV on average, and was usually too wide.", "Coordinates of k are in the reciprocal axes of the conventional cell.", "The remaining notes are on the crystal's structure and ground state.", "In our tests on oxides, the gap in r²SCAN with a U missed measured ones by 0.5 eV on average, and was about as often too wide as too narrow.", "r²SCAN+U can choose the wrong magnetic order, or give one to a crystal that really has none.", "With a U, an order of the d orbitals can distort a crystal far more than it really does."], "caution": "Some of these results are doubtful; see the notes after them.", "structure": {"cell": {"a": 8.423, "b": 8.449, "c": 8.529, "alpha": 60.46, "beta": 60.75, "gamma": 60.87}, "sites": [["Fe", "1a", 0, 0, 0], ["Fe", "1a", 0.4984, 0.5009, 0.4985], ["Ti", "1a", 0.8538, 0.8573, 0.8534], ["V", "1a", 0.1444, 0.144, 0.1429], ["V", "1a", 0.3554, 0.3608, 0.3597], ["V", "1a", 0.6403, 0.6399, 0.6392], ["P", "1a", 0.0406, 0.4558, 0.7513], ["P", "1a", 0.2489, 0.9609, 0.5412], ["P", "1a", 0.4537, 0.7503, 0.041], ["P", "1a", 0.5402, 0.2506, 0.9582], ["P", "1a", 0.7494, 0.0417, 0.4535], ["P", "1a", 0.9575, 0.5421, 0.2484], ["O", "1a", 0.006, 0.3842, 0.1761], ["O", "1a", 0.059, 0.2581, 0.9147], ["O", "1a", 0.0842, 0.9415, 0.7359], ["O", "1a", 0.112, 0.5055, 0.3157], ["O", "1a", 0.1796, 0.0094, 0.3815], ["O", "1a", 0.2373, 0.4485, 0.5937], ["O", "1a", 0.256, 0.9121, 0.0677], ["O", "1a", 0.3116, 0.1169, 0.5096], ["O", "1a", 0.3808, 0.1792, 0.0005], ["O", "1a", 0.4076, 0.7641, 0.5526], ["O", "1a", 0.4462, 0.5876, 0.2354], ["O", "1a", 0.4889, 0.6951, 0.882], ["O", "1a", 0.5011, 0.3086, 0.1166], ["O", "1a", 0.5485, 0.4124, 0.7634], ["O", "1a", 0.5903, 0.2374, 0.4433], ["O", "1a", 0.6148, 0.8195, 0.9963], ["O", "1a", 0.6913, 0.883, 0.4845], ["O", "1a", 0.7388, 0.0897, 0.9339], ["O", "1a", 0.7601, 0.5503, 0.4055], ["O", "1a", 0.8159, 0.9905, 0.6169], ["O", "1a", 0.8842, 0.4915, 0.6875], ["O", "1a", 0.9155, 0.0634, 0.2603], ["O", "1a", 0.9413, 0.7407, 0.0857], ["O", "1a", 0.9901, 0.6162, 0.8214]], "relaxed_in": "r²SCAN+U (U = 2.5 eV on Fe, 1.4 eV on Ti and 1 eV on V)", "starting_structure": "a calculated one from the Materials Project"}, "values": {"refractive_index_at_long_wavelengths": 1.91, "electronic_permittivity": 3.66, "refractive_index_at_589_nm": 1.58, "refractive_index_at_589_nm_by_polarisation": {"at 23° from c": 1.3, "at 46° from a": 1.64, "at 48° from b": 1.76}, "birefringence_at_long_wavelengths": 0.172, "birefringence_at_589_nm": 0.455, "abbe_number": null, "onset_of_direct_absorption_at_1_per_μm_eV": 1.55, "onset_above_band_gap_eV": 0.01, "onset_of_direct_absorption_at_10_per_μm_eV": 1.63, "direct_absorption_at_589_nm_per_μm": 2.6, "efficiency_of_an_ideal_solar_cell_0.5_μm_thick_by_direct_absorption_percent": 20.4}, "ground_state": {"method": "r²SCAN+U", "program": "dft", "energy_above_hull_meV_per_atom": 18, "magnetic_order": "ferromagnetic", "kind_of_order_is_decided_in_this_method": false}, "notes_on_the_results": {"notes": ["Every transition is moved up by 1.23 eV, which makes the least direct gap 1.55 eV, as in HSE06. That is also its band gap, to within 0.02 eV.", "The transition across r²SCAN+U's least direct gap, at the zone-boundary point k = (0.5, 0, 0.5), is weak: its Kane energy 2|p|²/m is 0.02 eV, as a mean over polarisations. No transition at that point up to 3.0 eV higher has a mean Kane energy of 1 eV. But absorption is strong just above that gap, so the transition across the least direct gap doesn't describe the edge.", "The polarisations' onsets lie close together: their spread, from where one reaches 1 per μm to where all do, is 0.03 eV.", "Up to 9 eV, the mean ε₂, smoothed by 0.1 eV, has 7 peaks, of which the lowest in energy and the most prominent are 2.2 at 1.7 eV, 0.99 at 4.1 eV, 2.2 at 5.2 eV and 2.2 at 8.3 eV.", "Light of 589 nm lies above the direct gap, so the index there is the real part of a complex one, which we haven't tested and which can change fast with the wavelength. The mean index rises by 0.1553 from 656 to 486 nm, for an Abbe number of 3.7, which doesn't count, since the crystal absorbs at or near those wavelengths.", "Sunlight (AM1.5G) offers 27.6 mA/cm² above the band gap of 1.54 eV, of which a film 500 nm thick on a mirror, with no reflection at its front, absorbs 18.0. With only the radiative loss of a perfect absorber with that gap, a film's efficiency would be 20.4%. That is as uncertain as the absorption near the edge.", "The shift exceeds the gap that it corrects, so the strength of the absorption near the edge is uncertain. Where that absorption is strong, the index is uncertain too, even at long wavelengths. In a magnet one shift for all transitions is crude, and those within an ion's own shell, which colour many such crystals, are missing.", "The remaining notes are on the crystal's structure and ground state.", "The crystal's relaxation began in space group R3 with 36 atoms in the primitive cell, and didn't keep that symmetry.", "The magnetic order is undecided, since the lowest states are too close to rank with confidence."]}, "run_times": {"this_property": ["HSE06 single point with band energies (36 atoms, 3×3×3 k-mesh, bands at 9 k-points, spin-polarised): 3.1 min on 32 vCPUs (AMD EPYC).", "r²SCAN+U single point with independent-particle optics (36 atoms, 144 k-points, 72-point k-mesh for the optics, 263 bands, k·p interpolation between the k-points, spin-polarised): 5.3 min on 16 vCPUs (AMD EPYC).", "r²SCAN+U single point with independent-particle optics (36 atoms, 144 k-points, 1 k-point for the optics, 71 empty bands, spin-polarised): 13 min on 16 vCPUs (AMD EPYC).", "Together these used 6.5 vCPU-hours."]}}